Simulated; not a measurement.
{"formula": "MgVF5", "space_group": "P2_1/c", "property": "effective masses", "method": {"name": "r²SCAN+U without spin–orbit coupling or phonons, as the bare bands' conductivity masses, averaged over each edge's carriers at 300 K", "program": "The DFT code and BoltzTraP2 26.3.1"}, "notes": ["A carrier's mass is the harmonic mean over directions.", "The distance to the next band is the least at one k-point, among the states within 0.1 eV of the edge.", "A density-of-states mass is that of one band with both spins which would hold as many carriers.", "The moments are held in their order, which a real crystal may have lost at 300 K. Another order, even of nearly the same energy, can halve or double a heavy mass.", "Values are capped at 50 mₑ. A heavier mass is only rough, and the interpolation's noise can make it far too light.", "These masses can depend strongly on the U, and with the same U two codes differed by a quarter in one of our tests. Real carriers in such a crystal may hop as small polarons, which are left out.", "Coordinates of k are in the reciprocal axes of the conventional cell.", "The remaining notes are on the crystal's structure and ground state.", "In our tests on five chlorides and bromides, the gap in r²SCAN with a U was up to 1.5 eV too narrow. We have tested no fluoride, whose gap may be several eV too narrow.", "r²SCAN+U can choose the wrong magnetic order, or give one to a crystal that really has none."], "caution": "Some of these results are doubtful; see the notes after them.", "values": {"electron_mass_mₑ": "over 50", "electron_masses_by_direction_mₑ": {"at 14° from the normal to the bc plane": "over 50", "along b": "over 50", "at 14° from c": "over 50"}, "electron_density_of_states_mass_mₑ": 25, "effective_density_of_conduction_states_at_300_K_per_cm3": 3.2e+21, "conduction_bottom_at": "near k = (0.33, 0, −0.42)", "distance_to_the_next_conduction_band_of_its_spin_eV": 0.0, "distance_to_the_conduction_bottom_of_the_other_spin_eV": 1.26, "hole_mass_mₑ": "over 50", "hole_masses_by_direction_mₑ": {"along c": 30, "along b": "over 50", "normal to the bc plane": "over 50"}, "hole_density_of_states_mass_mₑ": 28, "effective_density_of_valence_states_at_300_K_per_cm3": 3.7e+21, "valence_top_at": "Γ", "distance_to_the_next_valence_band_of_its_spin_eV": 0.0, "distance_to_the_valence_top_of_the_other_spin_eV": "over 3"}, "structure": {"cell": {"a": 5.018, "b": 9.615, "c": 7.443, "beta": 109.61}, "sites": [["Mg", "4e", 0.0297, 0.0137, 0.2267], ["V", "4e", 0.3907, 0.2419, 0.6253], ["F", "4e", 0.0855, 0.1165, 0.609], ["F", "4e", 0.1425, 0.107, 1.0076], ["F", "4e", 0.2885, 0.6405, 0.3385], ["F", "4e", 0.3369, 0.171, 0.36], ["F", "4e", 0.3659, 0.5961, 0.7602]], "relaxed_in": "r²SCAN+U (U = 1 eV on V)", "starting_structure": "a calculated one from the Materials Project"}, "ground_state": {"method": "r²SCAN+U", "program": "dft", "energy_above_hull_meV_per_atom": 44, "magnetic_order": "ferromagnetic", "kind_of_order_is_decided_in_this_method": false}, "notes_on_the_results": {"notes": ["Electrons, whose edge lies at a point near k = (0.33, 0, −0.42): 81 mₑ at 14° from the normal to the bc plane, 85 along b and 220 at 14° from c, with a harmonic mean of 100. Their density-of-states mass, that of one band with both spins which would hold as many carriers as all their valleys do, is 25.4 mₑ. At the edge's own wavevector, the next band of its spin lies 0.03 eV higher. Among the states within 0.1 eV of the edge, that vertical distance falls to zero. The other spin's edge lies about 1.26 eV higher.", "The valence band comes within 0.02 eV of its top at a point near k = (0.33, 0, −0.42) too.", "Holes, whose edge lies at Γ: 30.4 mₑ along c, 100 along b and 380 normal to the bc plane, with a harmonic mean of 66. Their band comes within 0.02 eV of that edge at a point near k = (0.33, 0, −0.42), where the gap counts as direct. Their density-of-states mass, that of one band with both spins which would hold as many carriers as all their valleys do, is 28.1 mₑ. At the edge's own wavevector, the next band of its spin lies 0.03 eV lower. Among the states within 0.1 eV of the edge, that vertical distance falls to zero. The other spin's edge lies about 3.20 eV lower.", "HSE06 puts the conduction bottom at zone-boundary point k = (0.5, 0, 0), so the electrons' masses may differ from these.", "HSE06 puts the valence top at zone-boundary point k = (0.5, 0, 0), so the holes' masses may differ from these.", "The gap of these bands, 1.89 eV, is well under HSE06's, 3.67, but HSE06 can overstate the gaps of such compounds, so either may be the nearer.", "The remaining notes are on the crystal's structure and ground state.", "Another structure of this formula, one from the Materials Project in space group C2/c, lies 8 meV per atom below the crystal.", "The magnetic order is undecided, since the lowest states are too close to rank with confidence."], "on_the_method": {"known_error": "We have no test on magnets or on bands as narrow as its electrons' and holes', whose masses depend strongly on the functional and the U, and whose real carriers often hop as small polarons."}}, "run_times": {"this_property": ["r²SCAN+U single point with band energies, 5 runs (28 atoms, 120 k-points, spin-polarised): from 24 s (bands at 2 k-points) to 94 s (bands at 320 k-points) on 16 vCPUs (AMD EPYC), summing to 5.4 min.", "BoltzTraP2, band interpolation and Boltzmann transport (28 atoms, 12 bands, 302 irreducible k-points): 5 s on 4 vCPUs (AMD EPYC).", "Together these used 87 vCPU-minutes."]}}